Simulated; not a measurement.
{"formula": "FePd7Cu4", "space_group": "P-3m1", "property": "magnetic ground state among collinear orders", "method": {"name": "r²SCAN", "program": "dft", "known_error": "On metals of V to Ni other than oxides and halides in our tests, it told rightly whether a magnet has a net moment or is an antiferromagnet in 82 of 96, made strong magnets' net moments 14% too large on average, and gave moments to 13 of 22 that have no magnetic order. Its competing phases and elements may have used any of our builds. Put on one zero, their energies agreed within 0.13 meV per atom in nine of ten, but about one magnetic run in fifty ended in another state."}, "notes": ["The moments are spins alone, and a site's is that within a sphere whose radius is about 0.4 of its atom's shortest bond.", "A label such as Pd2 counts that element's sites, in the structure's order.", "r²SCAN puts the magnetic metals Cr, Fe and Co too low in energy beside many of their compounds, so one that has been made can seem unstable, most of all where that element is among its competing phases.", "Plain r²SCAN's moments in the antiferromagnetic metals that we tested were about right where the measured ones are large, but 1 to 2 μB too high where those are about 2 μB or less. Plain r²SCAN also gives moments, small or large, to many metals that have no magnetic order."], "caution": "Some of these results are doubtful; see the notes after them.", "values": {"magnetic_order": "antiferromagnetic", "kind_of_order_is_decided_in_this_method": false, "net_moment_μB_per_formula_unit": 0.0, "site_moments_μB": {"Fe": [3.5, -3.5], "Pd2": [0.17, -0.17], "Pd3": [0.24, -0.24], "Cu2": [0.03, -0.03]}, "list_of_orders": [{"order": "parallel spins", "energy_meV_per_magnetic_atom": 0}, {"order": "the ground state's order (spins opposed in none of the Fe–Fe pairs at 4.26 Å, none at 7.38 Å and all at 10.45 Å)", "energy_meV_per_magnetic_atom": 5.6}, {"order": "spins opposed in 1/3 of the Fe–Fe pairs at 4.26 Å, 2/3 at 7.38 Å and none at 10.45 Å", "energy_meV_per_magnetic_atom": 22}, {"order": "spins opposed in 2/3 of the Fe–Fe pairs at 4.26 Å, 2/3 at 7.38 Å and none at 10.45 Å", "energy_meV_per_magnetic_atom": 67}]}, "structure": {"cell": {"a": 4.261, "c": 10.454}, "sites": [["Fe", "1a", 0, 0, 0], ["Pd", "1b", 0, 0, 0.5], ["Pd", "2c", 0, 0, 0.2377], ["Pd", "2d", "1/3", "2/3", 0.0791], ["Pd", "2d", "1/3", "2/3", 0.3464], ["Cu", "2d", "1/3", "2/3", 0.591], ["Cu", "2d", "1/3", "2/3", 0.8282]], "relaxed_in": "r²SCAN", "starting_structure": "a calculated one from the Alexandria database"}, "ground_state": {"method": "r²SCAN", "program": "dft", "energy_above_hull_meV_per_atom": 48}, "notes_on_the_results": {"notes": ["By their coarse meshes of k-points, the list's energies can be several meV off.", "The magnetic order is undecided, since the lowest states are too close to rank with confidence. One of them has a net moment of 4.5 μB per formula unit, and the values are for another. Spins are parallel out to 8.52 Å, and opposed in all of the Fe–Fe pairs at 10.45 Å and in none at 11.27 Å. The spins form alternating (001) layers, 10.5 Å apart.", "This is the lowest state found from seven collinear starts. The list's distances and energies, per Fe, are from rougher runs with fewer k-points, on the structure relaxed from parallel spins. With the full k-points, and relaxed only where that promised a gain, this state lies 1.4 meV per Fe below parallel spins. Relaxing this order promised next to no gain, so its structure is the one to which the parallel start relaxed. The list leaves out further states, from +71 up."]}}